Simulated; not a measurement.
{"material": "Fddd TiSi₂(111) on Fm-3m VN(100)", "family": "joints between two conductors", "design": {"substrate": "VN", "film": "TiSi2", "fit": 1}, "method": "One abrupt interface between two stoichiometric slabs in vacuum, at 0 K, with the film strained to the substrate. Indices are on the axes of each space group's standard setting. Each crystal was relaxed beforehand in r²SCAN+rVV10 in VASP. The learned potential PET-MAD ranked its faces and endings, and with D3 chose the arrangement, and but for magnetic metals and some other magnets set the film's thinning and inner displacements and each slab's far face, which DFT holds as they are. r²SCAN+rVV10 in our DFT code (PAW, 480 eV, dipole correction) relaxed up to 6 Å on each side of the interface, and the same atoms of each slab alone, for up to three pairs of endings. The values are those of the pair with the highest work of separation less the cost of its two cuts, which is the potential's less what the bare slabs gain in DFT.", "check_against_measurements": {"summary": "The works were compared with published values for 30 pairs. The 6 pairs of solid elements, whose values rest on estimated surface energies, were 0.27 J/m² off (root mean square), but the 24 of a metal on a carbide, nitride or boride, mostly measured as liquid drops and then raised by 28% (the median by which the solid metals' calculated surface energies exceed their liquids' measured surface tensions), were 1.3 J/m² too high on average, and their differences hardly beat predicting none (1.15 against 1.26 J/m²). The work functions of 41 faces, nearly all of elements, were 0.31 eV off, and 0.11 eV too low on average. Works between other compounds, and the distance, are unchecked. About a fifth of the library was added after this comparison: most of its magnets, ordered alloys and semimetals, every crystal of over 24 atoms, and those with Pr, Nd or a noble gas.", "properties": {"work of separation": {"bar": "missed, with an error in a change of 1.18 J/m², against a bar of 0.45 and 1.44 for predicting no change", "least_change_taken_as_resolved": "1.45 J/m²"}, "contact potential": {"bar": "missed, with an error in a change of 0.41 eV, against a bar of 0.30 and 0.82 for predicting no change", "least_change_taken_as_resolved": "0.45 eV"}}}, "warnings": ["VN is taken to have no magnetic order, and so has no spin here, whether or not r²SCAN would give it a moment.", "Nothing tests how far the two crystals would react in time, or whether this interface could be grown. Other faces, endings or oxygen contents can give very different values."], "caution": "Some of these results are doubtful; see the notes after them.", "substrate": {"formula": "VN", "space_group": "Fm-3m", "lattice_lengths_A": [4.099, 4.099, 4.099], "face": "(100)", "cells_in_the_ending": 1, "outer_planes_before_relaxing": "VN, VN at 2.0 Å", "on_the_relaxed_bare_face": "each element's outermost atom lies at a depth of 0.0 Å for N and 0.3 Å for V", "bare_work_function_eV": 3.74}, "film": {"formula": "TiSi2", "space_group": "Fddd", "lattice_lengths_A": [4.777, 8.226, 8.508], "face": "(111)", "cells_in_the_ending": 1, "outer_planes_before_relaxing": "Si, Si at 0.9 Å, Ti at 1.3 Å, Ti at 2.2 Å (the cut goes through a plane of Si₂, and leaves it partly filled, with Si)", "on_the_relaxed_bare_face": "each element's outermost atom lies at a depth of 0.0 Å for Si and 0.9 Å for Ti", "note": "The lattice lengths are the unstrained crystal's, and the bare levels the strained film's.", "bare_work_function_eV": 4.58}, "fit": "3 cells of TiSi₂(111) on 8 of VN(100), with [01-1] along [011], in 67.2 Å² and 168 atoms; the film is strained by +2.1% and −2.4% in the plane and +0.5% along its normal", "values": {"work_of_separation_J_per_m2": 1.28, "shortest_distance_across_A": 1.77, "contact_potential_eV": 0.84}, "standard_errors": {}, "definitions": {"work_of_separation_J_per_m2": "The energy to part the interface into two relaxed slabs, with the film still strained.", "shortest_distance_across_A": "The shortest distance between an atom of the substrate and one of the film.", "contact_potential_eV": "The film's work function less the substrate's, on the bare faces that join."}, "search": ["the learned potential PET-MAD, with D3's dispersion, relaxed 32 placings, and has a work of separation of 1.57 J/m² for this one", "VN ends, before relaxing and in one cell of its face, in VN, VN at 2.0 Å", "TiSi₂ ends, before relaxing and in one cell of its face, in Si, Si at 0.9 Å, Ti at 1.3 Å, Ti at 2.2 Å (the cut goes through a plane of Si₂, and leaves it partly filled, with Si)"], "other_endings": [], "bonding": "shortest distance across 1.77 Å (Si–N, the film's atom first); contacts within 1.17 times their covalent radii and 0.7 Å of both atoms' shortest: Si–N 4.5 per nm² at 1.77–1.88 Å, Si–V 4.5 per nm² at 2.52–2.84 Å, Ti–V 4.5 per nm² at 3.12–3.30 Å", "structure": {"cell_A": [[-5.797, 0.0, 0.0], [-2.899, -11.595, 0.0], [0.0, 0.0, 40.32]], "symbols": "V N V N V N V N V N V N V N V N V N V N V N V N V N V N V N V N V N V N V N V N V N V N V N V N V N V N V N V N V N V N V N V N V N V N V N V N V N V N V N V N V N V N V N V N V N V N V N V N Si Si Ti Ti Si Si Si Si Ti Ti Si Si Si Si Ti Ti Si Si Si Si Ti Ti Si Si Si Si Ti Ti Si Si Si Si Ti Ti Si Si Si Si Ti Ti Si Si Si Si Ti Ti Si Si Si Si Ti Ti Si Si Si Si Ti Ti Si Si Si Si Ti Ti Si Si Si Si Ti Ti Si Si", "substrate_atoms": 96, "positions_from_the_learned_potential_A": [[-4.35, -7.25, 7.36], [-5.79, -5.79, 7.11], [-5.8, -8.7, 9.16], [-4.34, -7.25, 9.27], [-4.35, -7.25, 11.31], [-5.8, -8.7, 11.31], [-5.68, -8.58, 13.25], [-4.17, -7.25, 13.39], [-4.16, -7.3, 15.52], [-5.69, -8.67, 15.34], [-5.53, -8.6, 17.31], [-4.22, -7.18, 17.6], [-4.35, -4.35, 7.36], [-5.79, -2.9, 7.11], [-5.8, -5.8, 9.16], [-4.34, -4.35, 9.27], [-4.35, -4.35, 11.31], [-5.8, -5.8, 11.31], [-5.66, -5.95, 13.25], [-4.28, -4.4, 13.36], [-4.4, -4.34, 15.43], [-5.68, -5.85, 15.38], [-5.79, -5.92, 17.4], [-4.27, -4.34, 17.37], [-4.35, -1.45, 7.36], [-8.69, -11.59, 7.11], [-5.8, -2.9, 9.16], [-4.34, -1.45, 9.27], [-4.35, -1.45, 11.31], [-5.8, -2.9, 11.31], [-5.53, -2.87, 13.24], [-4.16, -1.42, 13.35], [-4.13, -1.33, 15.44], [-5.65, -2.83, 15.35], [-5.81, -2.99, 17.31], [-4.21, -1.51, 17.43], [-7.25, -7.25, 7.36], [-2.89, -5.79, 7.11], [-2.9, -8.7, 9.16], [-7.24, -7.25, 9.27], [-7.25, -7.25, 11.31], [-2.9, -8.7, 11.31], [-2.64, -8.75, 13.24], [-7.18, -7.22, 13.39], [-7.21, -7.22, 15.51], [-2.71, -8.74, 15.38], [-2.88, -8.56, 17.4], [-7.14, -7.31, 17.52], [-1.45, -4.35, 7.36], [-2.89, -2.9, 7.11], [-2.9, -5.8, 9.16], [-1.45, -4.35, 9.27], [-1.45, -4.35, 11.31], [-2.9, -5.8, 11.31], [-2.76, -5.67, 13.25], [-1.28, -4.36, 13.39], [-1.26, -4.32, 15.51], [-2.8, -5.75, 15.41], [-2.66, -5.87, 17.37], [-1.37, -4.37, 17.58], [-1.45, -1.45, 7.36], [-5.79, -11.59, 7.11], [-2.9, -2.9, 9.16], [-1.45, -1.45, 9.27], [-1.45, -1.45, 11.31], [-2.9, -2.9, 11.31], [-2.79, -3.02, 13.26], [-1.3, -1.51, 13.36], [-1.38, -1.53, 15.48], [-2.8, -2.94, 15.36], [-2.71, -2.77, 17.33], [-1.23, -1.37, 17.46], [-4.35, -10.14, 7.36], [-5.79, -8.69, 7.11], [-2.9, -0.0, 9.16], [-4.34, -10.15, 9.27], [-4.35, -10.15, 11.31], [-2.9, 0.0, 11.31], [-5.45, -11.59, 13.22], [-4.2, -10.08, 13.34], [-4.22, -10.01, 15.48], [-5.57, -11.58, 15.34], [-2.8, -0.07, 17.34], [-4.17, -10.15, 17.36], [-7.25, -10.14, 7.36], [-2.89, -8.69, 7.11], [-5.8, -0.0, 9.16], [-7.24, -10.15, 9.27], [-7.25, -10.15, 11.31], [0.0, 0.0, 11.31], [-8.56, -11.58, 13.27], [-7.06, -10.17, 13.36], [-7.05, -10.28, 15.46], [-8.57, -11.59, 15.35], [-8.32, -11.59, 17.28], [-7.01, -10.09, 17.44], [-5.96, -4.06, 33.21], [-0.74, -0.32, 32.68], [-4.71, -1.9, 32.3], [-1.88, -2.59, 31.52], [-2.8, -0.23, 30.88], [-5.75, -1.0, 30.19], [-3.86, -2.58, 29.87], [-1.06, -3.33, 28.92], [-1.94, -0.99, 28.59], [-4.91, -1.73, 27.7], [-2.95, -3.27, 27.36], [-2.98, -0.16, 26.45], [-1.09, -1.75, 26.13], [-4.01, -2.51, 25.22], [-2.05, -4.05, 24.88], [-2.1, -0.92, 24.0], [-5.92, -2.48, 23.7], [-3.09, -3.19, 22.7], [-4.11, -0.92, 22.52], [-1.2, -1.65, 21.71], [-5.04, -10.95, 21.06], [-2.08, -3.89, 20.19], [-3.22, -1.67, 20.15], [-1.02, -1.47, 19.27], [-3.07, -0.19, 33.21], [-6.54, -8.05, 32.68], [-4.71, -9.63, 32.3], [-7.68, -10.32, 31.52], [-2.8, -7.96, 30.88], [-5.75, -8.73, 30.19], [-3.86, -10.31, 29.87], [-6.86, -11.06, 28.92], [-7.74, -8.72, 28.59], [-4.91, -9.46, 27.7], [-2.95, -11.0, 27.36], [-2.98, -7.89, 26.45], [-6.88, -9.48, 26.13], [-4.01, -10.24, 25.22], [-4.95, -0.18, 24.88], [-7.9, -8.65, 23.99], [-5.9, -10.18, 23.67], [-3.08, -10.89, 22.75], [-4.1, -8.63, 22.42], [-6.98, -9.37, 21.65], [-2.14, -7.08, 21.14], [-5.07, -0.08, 20.43], [-3.12, -9.36, 20.03], [-6.68, -9.78, 19.23], [-3.07, -7.92, 33.21], [-3.64, -4.18, 32.68], [-1.81, -5.77, 32.3], [-4.78, -6.46, 31.52], [-5.7, -4.1, 30.88], [-2.85, -4.87, 30.19], [-6.76, -6.44, 29.87], [-3.96, -7.2, 28.92], [-4.84, -4.86, 28.59], [-2.01, -5.6, 27.7], [-5.85, -7.14, 27.36], [-5.88, -4.03, 26.45], [-3.99, -5.62, 26.13], [-6.91, -6.38, 25.22], [-4.95, -7.91, 24.88], [-4.99, -4.8, 23.96], [-3.01, -6.32, 23.64], [-5.96, -7.05, 22.71], [-1.22, -4.78, 22.43], [-4.06, -5.53, 21.54], [-5.09, -3.19, 21.09], [-5.07, -7.86, 20.2], [-6.06, -5.57, 20.1], [-4.17, -4.55, 19.11]], "relaxed_positions_A": [[-4.35, -7.25, 7.36], [-5.79, -5.79, 7.11], [-5.8, -8.7, 9.16], [-4.34, -7.25, 9.27], [-4.35, -7.25, 11.31], [-5.8, -8.7, 11.31], [-5.86, -8.49, 13.27], [-4.3, -7.24, 13.4], [-4.31, -7.35, 15.54], [-5.82, -8.7, 15.35], [-5.79, -8.54, 17.32], [-4.35, -7.16, 17.61], [-4.35, -4.35, 7.36], [-5.79, -2.9, 7.11], [-5.8, -5.8, 9.16], [-4.34, -4.35, 9.27], [-4.35, -4.35, 11.31], [-5.8, -5.8, 11.31], [-5.87, -6.01, 13.26], [-4.45, -4.39, 13.38], [-4.57, -4.35, 15.49], [-5.84, -5.86, 15.39], [-5.83, -5.95, 17.4], [-4.4, -4.33, 17.46], [-4.35, -1.45, 7.36], [-8.69, -11.59, 7.11], [-5.8, -2.9, 9.16], [-4.34, -1.45, 9.27], [-4.35, -1.45, 11.31], [-5.8, -2.9, 11.31], [-5.66, -2.87, 13.25], [-4.3, -1.4, 13.34], [-4.29, -1.28, 15.43], [-5.78, -2.81, 15.34], [-5.94, -3.0, 17.29], [-4.37, -1.49, 17.48], [-7.25, -7.25, 7.36], [-2.89, -5.79, 7.11], [-2.9, -8.7, 9.16], [-7.24, -7.25, 9.27], [-7.25, -7.25, 11.31], [-2.9, -8.7, 11.31], [-2.9, -8.77, 13.27], [-7.4, -7.23, 13.38], [-7.35, -7.24, 15.49], [-2.82, -8.75, 15.41], [-3.11, -8.59, 17.41], [-7.31, -7.29, 17.54], [-1.45, -4.35, 7.36], [-2.89, -2.9, 7.11], [-2.9, -5.8, 9.16], [-1.45, -4.35, 9.27], [-1.45, -4.35, 11.31], [-2.9, -5.8, 11.31], [-2.97, -5.63, 13.26], [-1.41, -4.36, 13.36], [-1.41, -4.29, 15.45], [-2.95, -5.75, 15.43], [-2.73, -5.81, 17.38], [-1.49, -4.35, 17.52], [-1.45, -1.45, 7.36], [-5.79, -11.59, 7.11], [-2.9, -2.9, 9.16], [-1.45, -1.45, 9.27], [-1.45, -1.45, 11.31], [-2.9, -2.9, 11.31], [-2.94, -3.02, 13.29], [-1.42, -1.51, 13.36], [-1.5, -1.56, 15.5], [-2.97, -2.94, 15.35], [-2.9, -2.73, 17.31], [-1.39, -1.4, 17.57], [-4.35, -10.14, 7.36], [-5.79, -8.69, 7.11], [-2.9, -0.0, 9.16], [-4.34, -10.15, 9.27], [-4.35, -10.15, 11.31], [-2.9, 0.0, 11.31], [-5.6, -11.58, 13.26], [-4.38, -10.06, 13.34], [-4.27, -10.05, 15.48], [-5.65, -11.6, 15.34], [-2.93, -0.05, 17.31], [-4.35, -10.14, 17.42], [-7.25, -10.14, 7.36], [-2.89, -8.69, 7.11], [-5.8, -0.0, 9.16], [-7.24, -10.15, 9.27], [-7.25, -10.15, 11.31], [0.0, 0.0, 11.31], [-8.76, -11.53, 13.29], [-7.21, -10.15, 13.36], [-7.15, -10.32, 15.48], [-8.74, -11.6, 15.36], [-8.51, -11.62, 17.34], [-7.2, -10.11, 17.52], [-6.09, -3.97, 33.37], [-0.87, -0.23, 32.84], [-4.83, -1.81, 32.46], [-2.01, -2.5, 31.68], [-2.92, -0.14, 31.05], [-5.88, -0.91, 30.35], [-3.98, -2.49, 30.03], [-1.18, -3.24, 29.08], [-2.07, -0.9, 28.76], [-5.04, -1.64, 27.87], [-3.08, -3.18, 27.53], [-3.1, -0.07, 26.62], [-1.21, -1.66, 26.3], [-4.13, -2.42, 25.38], [-2.17, -3.96, 25.05], [-2.23, -0.85, 24.16], [-6.06, -2.38, 23.84], [-3.25, -3.11, 22.86], [-4.21, -0.82, 22.63], [-1.34, -1.56, 21.82], [-5.18, -10.87, 21.2], [-2.24, -3.82, 20.35], [-3.31, -1.56, 20.22], [-1.04, -1.49, 19.38], [-3.19, -0.1, 33.37], [-6.66, -7.96, 32.84], [-4.83, -9.54, 32.46], [-7.81, -10.23, 31.68], [-2.92, -7.87, 31.05], [-5.88, -8.64, 30.35], [-3.98, -10.22, 30.03], [-6.98, -10.97, 29.08], [-7.86, -8.63, 28.76], [-5.04, -9.37, 27.87], [-3.08, -10.91, 27.53], [-3.1, -7.8, 26.62], [-7.01, -9.39, 26.3], [-4.13, -10.15, 25.38], [-5.07, -0.09, 25.05], [-8.03, -8.56, 24.13], [-6.05, -10.11, 23.82], [-3.23, -10.81, 22.89], [-4.22, -8.54, 22.55], [-7.11, -9.29, 21.75], [-2.28, -7.01, 21.26], [-5.2, 0.0, 20.53], [-3.24, -9.29, 20.12], [-6.81, -9.7, 19.32], [-3.19, -7.83, 33.37], [-3.77, -4.09, 32.84], [-1.93, -5.68, 32.46], [-4.91, -6.37, 31.68], [-5.82, -4.0, 31.05], [-2.98, -4.77, 30.35], [-6.88, -6.35, 30.03], [-4.08, -7.1, 29.08], [-4.96, -4.77, 28.76], [-2.14, -5.51, 27.87], [-5.97, -7.04, 27.53], [-6.0, -3.93, 26.62], [-4.11, -5.53, 26.3], [-7.03, -6.28, 25.38], [-5.07, -7.82, 25.05], [-5.13, -4.72, 24.11], [-3.15, -6.24, 23.8], [-6.12, -6.98, 22.87], [-1.35, -4.68, 22.56], [-4.2, -5.46, 21.66], [-5.23, -3.12, 21.16], [-5.22, -7.82, 20.3], [-6.21, -5.51, 20.18], [-4.27, -4.63, 19.2]], "largest_force_eV_per_A": 0.078}, "notes_on_the_results": {"warnings": ["The joined cell has rearranged, moving an atom of Si in TiSi₂ by 1.8 Å, and another search could end elsewhere."]}, "run_times": ["structure search with the learned potential PET-MAD and D3 (168 atoms): 426 s on 16 vCPUs (AMD EPYC).", "r²SCAN+rVV10 relaxation of a slab in our DFT code, 3 runs (72 to 168 atoms): 118 to 1,076 s each on 16 vCPUs (Intel Xeon).", "r²SCAN+rVV10 single point of a slab in our DFT code (168 atoms): 135 s on 60 vCPUs (Intel Xeon).", "r²SCAN+rVV10 single point of a slab in our DFT code, 2 runs (72 to 96 atoms): 76 to 130 s each on 16 vCPUs (Intel Xeon)."]}